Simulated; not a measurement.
{"formula": "LaHgTc2O8", "space_group": "P-3m1", "property": "phonon spectrum", "method": {"name": "harmonic phonons by finite displacements in r²SCAN+rVV10", "program": "Our DFT code for the forces and phonopy 4.13 for the interpolation, with our own scripts for the force constants and sums", "known_error": "In our tests of r²SCAN, 11 of 136 crystals with a measured structure had an imaginary mode, and in 7 crystals whose lowest mode was at 20i to 73i cm⁻¹, VASP's lay within 9 cm⁻¹ of it."}, "notes": ["The force constants are from frozen waves at 4 distinct wavevectors, on a superlattice that is at least 12 Å across. The softest waves were calculated again with more k-points.", "The electrons are smeared by 0.15 eV, which weakens any anomaly that comes from the Fermi surface.", "The zone's boundary is listed only where a wave doubles the cell.", "The k-points can move a metal's low modes far: in our tests a denser mesh raised one by half in one metal, and made a large imaginary one real in another.", "The spectrum is that of this magnetic state, and weak moments that the real metal lacks could hide an instability.", "A negative frequency is an imaginary one.", "The values leave out spin–orbit coupling.", "The remaining notes are on the crystal's structure and ground state.", "Without a U, r²SCAN+rVV10 can turn an insulating oxide or halide with moments into a metal.", "r²SCAN+rVV10 can give a metal moments that are too large, or that the real one lacks, and can choose the wrong order."], "caution": "Some of these results are doubtful; see the notes after them.", "values": {"has_imaginary_modes": true, "most_imaginary_frequency_cm-1": -23, "most_imaginary_at": "M", "highest_frequency_cm-1": 956, "optical_frequencies_at_gamma_cm-1": [-8, 22, 22, 69, 77, 77, 94, 98, 98, 103, 103, 108, 116, 126, 126, 211, 211, 269, 269, 290, 295, 295, 296, 296, 306, 650, 816, 816, 822, 822, 925, 936, 956], "frequencies_at_zone_boundary_cm-1": {"M": [-23, 11, 14, 23, 25, 55, 58, 59, 79, 85, 93, 106, 112, 116, 116, 122, 132, 136, 221, 222, 236, 243, 290, 291, 293, 293, 305, 308, 710, 711, 805, 817, 819, 931, 938, 947], "A": [6, 6, 9, 14, 14, 38, 55, 67, 67, 94, 96, 96, 108, 108, 110, 113, 138, 138, 222, 222, 258, 258, 288, 293, 293, 300, 300, 304, 727, 818, 818, 819, 819, 873, 941, 951], "L": [7, 20, 25, 35, 41, 54, 59, 66, 87, 90, 98, 98, 99, 110, 112, 126, 131, 133, 226, 228, 233, 236, 290, 293, 293, 299, 301, 303, 704, 718, 815, 816, 821, 917, 935, 942]}, "dispersion_cm-1": {"(ζ, 0, 0)": {"ζ = 0": [-8, 0, 0, 0, 22, 22, 69, 77, 77, 94, 98, 98, 103, 103, 108, 116, 126, 126, 211, 211, 269, 269, 290, 295, 295, 296, 296, 306, 650, 816, 816, 822, 822, 925, 936, 956], "ζ = 1/4*": [12, 14, 20, 27, 39, 46, 58, 63, 79, 85, 93, 99, 105, 107, 108, 122, 133, 138, 214, 215, 248, 258, 290, 292, 295, 296, 301, 307, 672, 770, 815, 816, 820, 928, 938, 953], "ζ = 1/2": [-23, 11, 14, 23, 25, 55, 58, 59, 79, 85, 93, 106, 112, 116, 116, 122, 132, 136, 221, 222, 236, 243, 290, 291, 293, 293, 305, 308, 710, 711, 805, 817, 819, 931, 938, 947]}, "(ζ, ζ, 0)": {"ζ = 0": [-8, 0, 0, 0, 22, 22, 69, 77, 77, 94, 98, 98, 103, 103, 108, 116, 126, 126, 211, 211, 269, 269, 290, 295, 295, 296, 296, 306, 650, 816, 816, 822, 822, 925, 936, 956], "ζ = 1/3*": [-37, 13, 13, 26, 56, 56, 68, 68, 80, 80, 82, 103, 111, 111, 112, 125, 139, 139, 210, 233, 233, 245, 287, 288, 288, 291, 310, 310, 711, 711, 803, 816, 816, 935, 935, 944], "ζ = 1/2": [-23, 11, 14, 23, 25, 55, 58, 59, 79, 85, 93, 106, 112, 116, 116, 122, 132, 136, 221, 222, 236, 243, 290, 291, 293, 293, 305, 308, 710, 711, 805, 817, 819, 931, 938, 947]}, "(0, 0, ζ)": {"ζ = 0": [-8, 0, 0, 0, 22, 22, 69, 77, 77, 94, 98, 98, 103, 103, 108, 116, 126, 126, 211, 211, 269, 269, 290, 295, 295, 296, 296, 306, 650, 816, 816, 822, 822, 925, 936, 956], "ζ = 1/4*": [3, 4, 4, 19, 19, 23, 64, 71, 71, 94, 97, 97, 106, 106, 108, 115, 132, 132, 216, 216, 264, 264, 289, 293, 293, 299, 299, 305, 684, 817, 817, 821, 821, 903, 939, 952], "ζ = 1/2": [6, 6, 9, 14, 14, 38, 55, 67, 67, 94, 96, 96, 108, 108, 110, 113, 138, 138, 222, 222, 258, 258, 288, 293, 293, 300, 300, 304, 727, 818, 818, 819, 819, 873, 941, 951]}}, "density_of_states": {"bin_width_cm-1": 50, "percent_of_modes": [13, 17, 18, 0, 10, 13, 5, 0, 0, 0, 0, 0, 0, 1, 3, 1, 9, 0, 8, 0], "percent_imaginary": 2.3}, "mean_frequency_cm-1": null, "zero_point_energy_meV_per_atom": null, "vibrational_entropy_J_per_K_mol_atoms": null, "isochoric_heat_capacity_J_per_K_mol_atoms": null}, "structure": {"cell": {"a": 6.416, "c": 7.077}, "sites": [["La", "1a", 0, 0, 0], ["Hg", "1b", 0, 0, 0.5], ["Tc", "2d", "1/3", "2/3", 0.2578], ["O", "2d", "1/3", "2/3", 0.4974], ["O", "6i", 0.1858, 0.8142, 0.1722]], "relaxed_in": "r²SCAN+rVV10", "starting_structure": "a calculated one from the Alexandria database"}, "ground_state": {"method": "r²SCAN+rVV10", "program": "our DFT code", "energy_above_hull_meV_per_atom": 138, "magnetic_order": "ferromagnetic"}, "notes_on_the_results": {"notes": ["There are imaginary modes at 2 of the 4 wavevectors that were calculated. The lowest calculated mode is 23i cm⁻¹ at M. It has 30% of its kinetic energy on Tc, 28% on La, 23% on O and 19% on Hg. O moves furthest. So in r²SCAN the crystal would distort at 0 K, but that functional can invent such a mode in a magnetic metal. In our test it gave a stable ferromagnet (hcp Co) a mode of about 250i cm⁻¹ in two codes, where PBEsol has a real one at 266 cm⁻¹. The interpolation between the waves goes down to 37i cm⁻¹, which may be its own error.", "The sums over the modes don't count as values, since they need every mode to be real. With every imaginary mode, which is 2.3% of all, taken as a real one of the same size, the sums over the zone give a mean frequency of 299 cm⁻¹, a zero-point energy of 55.6 meV per atom, and at 298 K an entropy of 34.3 and a heat capacity of 20.0 J/(K·mol of atoms). The lowest gap in the spectrum runs from 139 to 210 cm⁻¹.", "It's calculated as a metal, without LO–TO splitting, so if the real crystal has a gap, the top of each band of modes may be too low.", "The forces are those of its calculated ferromagnetic order at 0 K.", "The dispersion's lines are in the reciprocal axes of the conventional cell, and run from Γ up to the wave that doubles the primitive cell. A point with * is interpolated, which is least sure for the lowest branches, and can make a real mode imaginary. A mode with * that lies below the lowest calculated one may be the interpolation's own error. Here the interpolation may well make the lowest modes too soft.", "The remaining notes are on the crystal's structure and ground state.", "The crystal's strongest bonds, judged by their lengths, formed layers before its relaxation, and now form a three-dimensional network.", "The Tc ions lie on a symmetry axis and, by a rough count from the net moment, may have their d level partly filled. Uniform strains that split it led to no clearly lower state, but no run started from a Jahn–Teller distortion that alternates from ion to ion. So r²SCAN+rVV10 could have missed a gap that needs such a distortion, or an order of the orbitals or charges.", "The ground state's Fermi level lies about 0.4 eV above a gap of about 1.6 eV, with 1 electron between them for every 12 atoms."]}, "run_times": {"this_property": ["Our DFT code, r²SCAN+rVV10 single point, 73 runs (spin-polarised): from 38 s (12 atoms, 800 k-points) to 23 min (24 atoms, 400 k-points) on 16 vCPUs, summing to 4.6 h.", "phonopy, phonon spectrum and thermal properties from given force constants (12 atoms): 2 s on 4 vCPUs (AMD EPYC).", "phonopy, phonon density of states from given force constants (12 atoms): 2 s on 4 vCPUs (AMD EPYC).", "phonopy, phonon dispersion from given force constants (12 atoms): 2 s on 4 vCPUs (AMD EPYC).", "Together these used 73 vCPU-hours."]}}